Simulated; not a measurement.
{"formula": "MnInO3", "space_group": "P6_3cm", "property": "piezoelectric response", "method": {"name": "r²SCAN+U (U = 1.7 eV on Mn), from the Berry phases and stresses of strained cells, the Born charges and the vibrations at Γ, at 0 K, with those charges from Berry phases, and with the electronic permittivity in HSE06, in its magnetic order and averaged over that order's domains", "program": "dft", "known_error": "In our tests of r²SCAN on three crystals like wurtzite, d₃₃ was 2 to 20% from the measured one, and a soft crystal's coefficients, or those whose electrons' and atoms' parts largely cancel, can be much further off; none of those tests was on a magnet."}, "notes": ["Perturbation theory here doesn't take r²SCAN with spin, so the electronic permittivity, on which k² and g rest in part, is HSE06's. In our tests HSE06's electronic permittivity was 5% below the measured one in MnO, and 7 to 25% below PBEsol+U's in four oxides.", "The coefficients are the independent ones of one structural domain, in Voigt's notation, with x along a and y in the plane of a and b. e is for a held strain, and d for a free crystal. Both change sign in the inverted crystal.", "The remaining notes are on the crystal's structure and ground state.", "In our tests on oxides, the gap in r²SCAN with a U missed measured ones by 0.5 eV on average, and was about as often too wide as too narrow.", "r²SCAN+U can choose the wrong magnetic order, or give one to a crystal that really has none."], "caution": "The crystal's structure or ground state is in some doubt; see the notes after the results.", "structure": {"cell": {"a": 5.912, "c": 11.479}, "sites": [["Mn", "6c", 0.3347, 0, 0], ["In", "2a", 0, 0, 0.2281], ["In", "4b", "1/3", "2/3", 0.2633], ["O", "2a", 0, 0, 0.0259], ["O", "4b", "1/3", "2/3", 0.4832], ["O", "6c", 0.3098, 0, 0.8348], ["O", "6c", 0.3589, 0, 0.1646]], "relaxed_in": "r²SCAN+U (U = 1.7 eV on Mn)", "starting_structure": "a calculated one from the Materials Project"}, "values": {"largest_longitudinal_e_C_per_m2": 0.57, "largest_longitudinal_d_pC_per_N": 2.9, "largest_shear_d_pC_per_N": 3.5, "size_of_hydrostatic_d_pC_per_N": 0.3, "largest_longitudinal_g_mV_m_per_N": 18.7, "largest_thickness_coupling_k2_percent": 0.7, "largest_shear_thickness_coupling_k2_percent": 0.7, "largest_clamped_film_e31f_C_per_m2": 0.37, "largest_harvesting_figure_GPa": 0.92, "e_C_per_m2": {"e15": 0.14, "e31": 0.13, "e33": -0.57}, "d_pC_per_N": {"d15": 1.4, "d31": 1.3, "d33": -2.9}, "elastic_constants_GPa": {"C11": 245, "C12": 157, "C13": 136, "C33": 322, "C44": 99.0}}, "ground_state": {"method": "r²SCAN+U", "program": "dft", "energy_above_hull_meV_per_atom": 0, "magnetic_order": "ferrimagnetic", "kind_of_order_is_decided_in_this_method": false}, "notes_on_the_results": {"notes": ["The longitudinal e is largest in size along c, at −0.57 C/m². Of that, −0.03 comes from the electrons with the atoms held, and −0.54 from the atoms' shifts, to which the vibration at 201 cm⁻¹ (45% O, 40% In and 15% Mn, by kinetic energy) gives −0.44.", "A plate's most nearly longitudinal thickness vibration has a coupling k² of up to 0.7%, with the plate's normal along c. Along it, the static permittivity with the cell held is 17.0, and the stiffness against stretching is 322 GPa. A shear thickness vibration's k² is up to 0.7%, with the normal along any direction 34° from c. Its motion is along (x, y, z) = (0.85, 0.00, −0.53) if the normal lies between x and z, with an e of 0.29 C/m² in size and a stiffness at zero field of 76.5 GPa. The static permittivity along that normal is 16.5.", "In a film that its substrate holds in the plane, the transverse coefficient e₃₁,f, which is the charge on its faces for a stretch in the plane, is up to 0.37 C/m² in size, with the film's normal along c. With that normal, e₃₁,f is +0.37 C/m² for any stretch in the plane. Of the +0.37, +0.04 comes from the electrons with the atoms held, and +0.33 from the atoms' shifts, to which the vibration at 201 cm⁻¹ (45% O, 40% In and 15% Mn, by kinetic energy) gives +0.31. The harvesting figure e₃₁,f²/ε is up to 0.92 GPa, with the normal along c, where the film's relative permittivity is 17.2.", "In size, the largest longitudinal d is 2.9 pC/N, along c. The largest voltage coefficient g of a plate with electrodes on its faces, which is d over the free crystal's permittivity, both along its normal, is 18.7 mV m/N, along c. The largest shear coefficient of any cut is 3.5 pC/N in size, with the field along any direction 33° from c, and the shear in a plane that contains the field. The hydrostatic coefficient, which is the polarisation that an equal pressure on all sides gives, is 0.3 pC/N in size. For a field along the polar axis, in whichever sense gives the larger result, the least of the three principal strain coefficients is −1.3 pC/N.", "For comparison, the crystal was relaxed again and calculated wholly in PBEsol, with a U of 3.9 eV on Mn. Its volume there is 0.3% larger. Its gap on the k-mesh is then 1.03 eV. That gives a largest longitudinal e of 0.43 C/m² and d of 2.4 pC/N. That relaxation, and any run in PBEsol with phonons or Berry phases, count in this record's times, but not in its values.", "The remaining notes are on the crystal's structure and ground state.", "The magnetic order is undecided, since the lowest states are too close to rank with confidence."]}, "run_times": {"this_property": ["r²SCAN+U finite-difference Γ-point phonons with their ground state (30 atoms, 81 k-points, spin-polarised): 28 min on 16 vCPUs (AMD EPYC).", "r²SCAN+U single point with Berry-phase polarisation, 58 runs (30 atoms, spin-polarised): from 35 s (108 k-points) to 2.5 min (196 k-points) on 16 vCPUs, summing to 1.7 h.", "HSE06 single point (30 atoms, 24 k-points, spin-polarised): 7.2 min on 16 vCPUs (AMD EPYC).", "HSE06 DFPT permittivity and Born charges with their ground state (30 atoms, 24 k-points, further k-points of its own for the field's response, spin-polarised): 11 min on 32 vCPUs (AMD EPYC).", "PBEsol+U single point, 2 runs (30 atoms, 32 k-points, spin-polarised): 34 s each on 4 vCPUs (AMD EPYC).", "PBEsol+U single point (30 atoms, 120 k-points, spin-polarised): 31 s on 16 vCPUs (AMD EPYC).", "PBEsol+U search for the lowest filling of the orbitals (30 atoms, 12 k-points, spin-polarised, light settings): 26 s on 4 vCPUs (AMD EPYC).", "PBEsol+U relaxation (30 atoms, 32 k-points, spin-polarised, 5 steps): 19 s on 16 vCPUs (AMD EPYC).", "PBEsol+U single point with band energies, 2 runs (30 atoms, 120 k-points, spin-polarised): 34 s (bands at 15 k-points) and 45 s (bands at 51 k-points) on 16 vCPUs (AMD EPYC).", "PBEsol+U DFPT Γ-point phonons, permittivity and Born charges with their ground state (30 atoms, 81 k-points, further k-points of its own for the field's response, spin-polarised): 9.6 min on 16 vCPUs (AMD EPYC).", "PBEsol+U single point with Berry-phase polarisation, 7 runs (30 atoms, 108 k-points, spin-polarised): 30 to 50 s each on 16 vCPUs (AMD EPYC), summing to 5.0 min.", "Together these used 48 vCPU-hours."]}}